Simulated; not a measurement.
{"formula": "Ta2VMo6", "space_group": "C2/m", "property": "electric field gradients and quadrupole couplings", "method": {"name": "r²SCAN", "program": "dft", "known_error": "In our tests on 74 crystals, 83 quadrupole couplings of various elements lay typically 10% from the measured ones, and within 25% four times in five, though small ones can be far off."}, "notes": ["The gradients are for atoms at rest. Vzz is the tensor's principal value of largest size. A coupling is the size of eQVzz/h, for the isotope's tabulated quadrupole moment Q (Stone, IAEA, INDC(NDS)-0833, 2021). A site's number counts its element's sites in the structure's order.", "Spin–orbit coupling is left out, which can move the gradients at and beside Ta. In our tests it moved some heavy elements' by next to nothing, and Bi's in Bi₂Se₃ by over half."], "caution": "Some of these results are doubtful; see the notes after them.", "values": {"sites": {"Ta": {"Vzz_1e21_V_per_m2": 1.68, "asymmetry": 0.15, "isotope": "181Ta", "quadrupole_coupling_size_MHz": 129, "highest_NQR_line_MHz": 27.6}, "V": {"Vzz_1e21_V_per_m2": -0.79, "asymmetry": 0.37, "Vzz_axis": "at 55° to its shortest bond (to Mo)", "isotope": "51V", "quadrupole_coupling_size_MHz": 0.988, "highest_NQR_line_MHz": 0.209}, "Mo1": {"Vzz_1e21_V_per_m2": 0.32, "asymmetry": 0.03, "isotope": "95Mo", "quadrupole_coupling_size_MHz": 0.168, "highest_NQR_line_MHz": 0.05}, "Mo2": {"Vzz_1e21_V_per_m2": -0.66, "asymmetry": 0.22, "isotope": "95Mo", "quadrupole_coupling_size_MHz": 0.352, "highest_NQR_line_MHz": 0.105}, "Mo3": {"Vzz_1e21_V_per_m2": 0.54, "asymmetry": 0.6, "isotope": "95Mo", "quadrupole_coupling_size_MHz": 0.287, "highest_NQR_line_MHz": 0.081}}}, "structure": {"cell": {"a": 13.077, "b": 4.461, "c": 5.24, "beta": 111.29}, "sites": [["Ta", "4i", 0.1127, 0, 0.5599], ["V", "2a", 0, 0, 0], ["Mo", "4i", 0.2216, 0, 0.1172], ["Mo", "4i", 0.3346, 0, 0.6739], ["Mo", "4i", 0.4464, 0, 0.2208]], "relaxed_in": "r²SCAN", "starting_structure": "a calculated one from the Alexandria database"}, "ground_state": {"method": "r²SCAN", "program": "dft", "energy_above_hull_meV_per_atom": 53, "magnetic_order": "none"}, "notes_on_the_results": {"notes": ["By Löwdin's projections, V's d orbitals hold 3.86 electrons, and dxy + dx²−y² − (dxz + dyz)/2 − dz² is 0.00, with z along the axis of Vzz. These counts move charge from anions to cations, so they compare only between sites with like neighbours, and to about 0.03 electron. A positive imbalance makes Vzz more positive, but uneven p orbitals, which aren't counted, often outweigh it.", "At Ta, Mo1, Mo2 and Mo3, a coarser mesh of k-points may change the gradient by up to a quarter, or by 0.04 × 10²¹ V/m² where it is small."]}, "run_times": {"this_property": ["r²SCAN single point with electric field gradients, 2 runs (9 atoms): 18 s (1,296 k-points) and 36 s (2,880 k-points) on 16 vCPUs (AMD EPYC).", "r²SCAN single point (9 atoms, 588 k-points): 12 s on 16 vCPUs (AMD EPYC).", "Together these used 18 vCPU-minutes."]}}